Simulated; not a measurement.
{"property": "hyperfine couplings of a paramagnetic defect, as ESR and ENDOR would see them", "host": "monoclinic HfO₂", "formula": "HfO2", "defect": "N on a site of O next to N on a site of O", "symbol": "N_O–N_O", "charge": 2, "spin_S": "1", "lies_on": "site 2 of O's 2 kinds (3 Hf at a mean 2.08 Å in the crystal) and site 2 of O's 2 kinds (3 Hf at a mean 2.08 Å in the crystal)", "method": "Every coupling is calculated by DFT, and not measured, in the plane-wave PAW program VASP 6.6.1 (a patched build), with the tensors as in Szász, Hornos, Marsman and Gali (Phys. Rev. B 88, 075202). Each is under its method's name: the screened hybrid HSE06; DD-PBE0, an unscreened hybrid with a share of 1/ε∞ = 0.22 of exact exchange (with ε∞ from r²SCAN in our DFT code); the meta-GGA r²SCAN; or the GGA PBEsol. With less exact exchange a trapped carrier tends to spread further. The cell has 144 sites, on r²SCAN's lattice from our DFT code, with the Γ point alone, a cutoff of 400 eV and the PAW files Hf_sv, N and O. The starting structure and the spin came from an earlier search over sites, shapes and spins, in r²SCAN and HSE06 in our DFT code. HSE06 relaxed it at that spin, aiming at forces under 0.05 eV/Å. Each method was then made self-consistent at that one structure and spin, from HSE06's orbitals. The contact term includes VASP's perturbative term for the core's polarisation at N and O, which VASP finds with a GGA's potential in every method. It leaves out the frozen core's polarisation at Hf. No quadrupole coupling is given for Hf, as the field gradient there depends too much on the PAW file or on spin–orbit coupling. The calculation is scalar-relativistic, with no spin–orbit coupling, and so has no g shift and no orbital term. It has no vibrations either. Nuclear spins, moments and abundances are from EasySpin's table, after Stone (IAEA INDC(NDS)-0658 and 0650).", "lab_check": "For nuclei other than transition-metal guests' own, the method passed its check against 73 measured couplings of 45 centres: HSE06's median error in a coupling's size was 7%, with 65 within 30%. DD-PBE0's was 7%, r²SCAN's 10% and PBEsol's 19%. HSE06's median error in 16 measured quadrupole couplings' sizes was 8%, and 58 of 71 centres had the point group of their source's model. Signs weren't checked, and many of the measured values were read from abstracts or from others' tables. Another 8 measured centres have no finished calculation.", "known_error": "In tests in HSE06 on a few centres, the largest coupling of the atom with the most spin changed by up to 7% in a cell twice as large (5 centres, in SiC, AlN, Si₃N₄ and HfO₂), by up to 3% with a higher cutoff and finer grids (9 centres), and by under 1% when relaxed further (10). In the first two of those tests, weaker couplings changed by up to 11% and 6%. All of those were at the Γ point. For five more centres in smaller cells of InGaZnO₄, In₂O₃ and ZnO, three of them at a mean-value point, the higher cutoff and finer grids changed none by over 4%. In narrower gaps the spin reaches further, and the errors are larger: for Se⁺ in Si, in PBEsol, 512 sites on a mesh changed the nearest Si's coupling by about 20%, and a weaker one by over a factor of two. Each PAW file was tested on a few small radicals or free ions, against all-electron X2C in PySCF in the same functional, with the coupling's operator by our own code. Each isotope below has VASP's error in a for the worst test with s-like spin, and for the worst with pure p or d spin, whose a comes from polarisation alone, where there was such a test. Those errors are percentages of the all-electron HSE06 value, and a positive one lies on the side away from zero. With p or d spin, much of r²SCAN's and PBEsol's difference from HSE06 in a is this error in the core's treatment, so b and the atoms' spins compare the functionals more fairly. The field gradients weren't tested in that way. Quadrupole couplings of B, Zn, Ga, Ge and In may be somewhat off. Searching 61 defects again, with three times the random moves, found a lower state at 7 of their 183 stable charges (4%).", "definitions": "Couplings are for H = S·A·I, with the state's whole spin S, and include the sign of the isotope's magnetic moment. The isotropic part a is the contact term. The axial part b is half of the dipolar principal value of largest size, so an axial tensor has a + 2b along its axis and a − b across it. At g = 2, 28.0 MHz splits a line by 1 mT. Vzz is the electric field gradient's principal value of largest size, and η is |Vxx − Vyy|/|Vzz|. In the methods other than HSE06, b and Vzz are from the principal values whose axes lie nearest to HSE06's. An atom's spin is the net spin, in electrons, of all the space that is nearer to it than to any other atom, so a vacancy's is shared among its neighbours. The parts by angular momentum are those within its PAW sphere, which misses much of a diffuse orbital and can take in some of a neighbour's. Places are in Å from the defect's middle. They and the axes are in the Cartesian frame of the primitive cell below. A small v is a vacancy.", "notes": ["Another state, with S = 0, was relaxed too, and in HSE06 lies 0.10 eV above this one."], "structure_in_HSE06": {"in_words": "One N lies 0.78 Å from a 3-fold site of O, with 1 N at 1.27 Å, 3 Hf at 2.26 to 2.35 Å and 4 O at 2.60 to 2.65 Å. One N lies 0.93 Å from a 3-fold site of O, with 1 N at 1.27 Å, 2 Hf at 2.22 to 2.26 Å and 5 O at 2.63 to 2.85 Å. Those two atoms are 1.27 Å apart.", "atoms_as_element_x_y_z_spin": ["N -0.05 -0.19 0.60 0.75", "N 0.05 0.19 -0.60 0.86", "Hf -1.26 -1.58 -0.86 0.08", "Hf 1.92 1.30 -1.21 0.03", "Hf -1.62 0.89 1.83 0.03", "Hf 1.45 -1.82 1.32 0.04", "O 0.56 -2.44 -0.53 0.03", "O -2.63 -0.29 0.20 0.02", "O 2.54 -0.23 0.14 0.01", "O 0.12 1.97 2.12 0.02", "O 0.66 2.78 -0.55 0.02", "O -2.07 -0.34 -2.43 0.02", "O 2.01 -0.33 2.72 0.01", "O -0.73 0.01 3.50 0.00"]}, "spin_on_all_atoms_by_element": {"HSE06": {"Hf": 0.19, "N": 1.61, "O": 0.2}, "DD-PBE0": {"Hf": 0.2, "N": 1.6, "O": 0.2}, "r²SCAN": {"Hf": 0.2, "N": 1.58, "O": 0.22}, "PBEsol": {"Hf": 0.24, "N": 1.5, "O": 0.26}}, "isotopes": {"¹⁴N": {"I": "1", "γ/2π_MHz/T": 3.078, "Q_barn": 0.02044, "natural_abundance_percent": 99.632, "tests_on_radicals": {"with s-like spin": {"all_electron_a_in_HSE06_MHz": 127, "VASP's_error_percent": {"HSE06": 2, "r²SCAN": 13, "PBEsol": 5}}, "with pure p spin": {"all_electron_a_in_HSE06_MHz": 26.2, "VASP's_error_percent": {"HSE06": 6, "r²SCAN": 67, "PBEsol": 22}}, "VASP's_error_in_b_in_HSE06_percent": 3}}, "¹⁷⁷Hf": {"I": "7/2", "γ/2π_MHz/T": 1.728, "Q_barn": 3.37, "natural_abundance_percent": 18.6, "tests_on_radicals": {"with pure d spin": "none", "with s-like spin": {"all_electron_a_in_HSE06_MHz": 511, "VASP's_error_percent": {"HSE06": 10, "r²SCAN": 10, "PBEsol": 12}}, "VASP's_error_in_b_in_HSE06_percent": -7}}, "¹⁷O": {"I": "5/2", "γ/2π_MHz/T": -5.774, "Q_barn": -0.0256, "natural_abundance_percent": 0.038, "tests_on_radicals": {"with s-like spin": {"all_electron_a_in_HSE06_MHz": -275, "VASP's_error_percent": {"HSE06": 3, "r²SCAN": 15, "PBEsol": 6}}, "with pure p spin": {"all_electron_a_in_HSE06_MHz": -58.8, "VASP's_error_percent": {"HSE06": 5, "r²SCAN": 69, "PBEsol": 19}}, "VASP's_error_in_b_in_HSE06_percent": 2}}}, "about_the_shells": "No symmetry was imposed on the runs. The approximate point group has those of the crystal's operations that keep the nearby atoms within 0.07 Å (0.2 Å in a flexible network, if its bonds match), and the main spins and their couplings within 15%, in HSE06 or on a mesh if one was run. Spins and tensors are averaged over it, since the supercell and its k-point often have less symmetry than the defect. Where they split like nuclei by more than that, the group found is too low. A shell is the nuclei of one element that lie about as far from the defect's middle and whose principal values match within about 5% of the largest, by symmetry or by chance. Its values are their mean, and its place, neighbours and axis are those of one of them. Only the defect's own atoms, those with the most spin and the most strongly coupled are given, and none that lies nearly as close to the defect's image in the next cell. The values are for one frozen structure, whose spin can be gathered on fewer atoms than ESR finds. A real centre that hops or tunnels between like distortions shows their average, and one on another of the host's sites may differ.", "approximate_point_group": "C1", "shells": [{"nucleus": "¹⁴N", "count": 1, "role": "the defect's own and the one with the most spin in HSE06", "place_Å": "0.05 0.19 -0.60", "neighbours": "1 N at 1.27 Å and 2 Hf at 2.22 to 2.26 Å", "spin_on_each_atom": {"HSE06": 0.863, "DD-PBE0": 0.858, "r²SCAN": 0.845, "PBEsol": 0.799}, "spin_in_its_sphere_in_HSE06": {"s": 0.02, "p": 0.551}, "isotropic_a_MHz": {"HSE06": 13.7, "DD-PBE0": 12.8, "r²SCAN": 24.0, "PBEsol": 8.22}, "core's_part_of_a_in_HSE06_MHz": -22.3, "axial_b_MHz": {"HSE06": -11.6, "DD-PBE0": -11.5, "r²SCAN": -11.5, "PBEsol": -10.3}, "principal_values_in_HSE06_MHz": [35.7, 14.8, -9.44], "quadrupole_coupling_eQVzz/h_MHz": {"HSE06": 0.79, "DD-PBE0": 0.8, "r²SCAN": 0.94, "PBEsol": 0.79}, "η_in_HSE06": 0.96}, {"nucleus": "¹⁴N", "count": 1, "role": "the defect's own", "place_Å": "-0.05 -0.19 0.60", "from_the_nearest_atom_with_the_most_spin_Å": 1.27, "neighbours": "1 N at 1.27 Å and 3 Hf at 2.26 to 2.35 Å", "spin_on_each_atom": {"HSE06": 0.747, "DD-PBE0": 0.744, "r²SCAN": 0.733, "PBEsol": 0.7}, "spin_in_its_sphere_in_HSE06": {"s": 0.015, "p": 0.464}, "isotropic_a_MHz": {"HSE06": 9.98, "DD-PBE0": 9.26, "r²SCAN": 19.0, "PBEsol": 6.01}, "core's_part_of_a_in_HSE06_MHz": -18.9, "axial_b_MHz": {"HSE06": -9.82, "DD-PBE0": -9.75, "r²SCAN": -9.75, "PBEsol": -8.83}, "principal_values_in_HSE06_MHz": [27.3, 12.3, -9.65], "axis_of_b_in_HSE06": "-0.16 -0.36 0.92", "quadrupole_coupling_eQVzz/h_MHz": {"HSE06": -1.68, "DD-PBE0": -1.66, "r²SCAN": -1.7, "PBEsol": -1.32}, "η_in_HSE06": 0.11}, {"nucleus": "¹⁷⁷Hf", "count": 2, "place_Å": "1.45 -1.82 1.32", "from_the_nearest_atom_with_the_most_spin_Å": 3.11, "neighbours": "6 O at 2.03 to 2.27 Å and 1 N at 2.33 Å", "spin_on_each_atom": {"HSE06": 0.038, "DD-PBE0": 0.038, "r²SCAN": 0.039, "PBEsol": 0.045}, "spin_in_its_sphere_in_HSE06": {"s": 0.002, "p": 0.004, "d": 0.028}, "isotropic_a_MHz": {"HSE06": 33.6, "DD-PBE0": 34.0, "r²SCAN": 32.8, "PBEsol": 35.8}, "axial_b_MHz": {"HSE06": 3.15, "DD-PBE0": 3.2, "r²SCAN": 2.98, "PBEsol": 3.43}, "principal_values_in_HSE06_MHz": [39.9, 30.6, 30.4], "axis_of_b_in_HSE06": "-0.65 0.71 -0.28"}, {"nucleus": "¹⁷⁷Hf", "count": 1, "place_Å": "1.92 1.30 -1.21", "from_the_nearest_atom_with_the_most_spin_Å": 2.26, "neighbours": "6 O at 2.06 to 2.22 Å and 1 N at 2.26 Å", "spin_on_each_atom": {"HSE06": 0.033, "DD-PBE0": 0.033, "r²SCAN": 0.033, "PBEsol": 0.038}, "spin_in_its_sphere_in_HSE06": {"s": 0.002, "p": 0.004, "d": 0.022}, "isotropic_a_MHz": {"HSE06": 31.1, "DD-PBE0": 31.3, "r²SCAN": 29.5, "PBEsol": 31.1}, "axial_b_MHz": {"HSE06": 3.63, "DD-PBE0": 3.67, "r²SCAN": 3.48, "PBEsol": 3.88}, "principal_values_in_HSE06_MHz": [38.4, 27.6, 27.3], "axis_of_b_in_HSE06": "0.81 0.55 -0.23"}, {"nucleus": "¹⁷⁷Hf", "count": 1, "place_Å": "-1.26 -1.58 -0.86", "from_the_nearest_atom_with_the_most_spin_Å": 2.22, "neighbours": "5 O at 2.01 to 2.16 Å and 2 N at 2.22 to 2.35 Å", "spin_on_each_atom": {"HSE06": 0.078, "DD-PBE0": 0.079, "r²SCAN": 0.079, "PBEsol": 0.09}, "spin_in_its_sphere_in_HSE06": {"p": 0.004, "d": 0.063}, "isotropic_a_MHz": {"HSE06": -15.7, "DD-PBE0": -15.0, "r²SCAN": -15.1, "PBEsol": -9.13}, "axial_b_MHz": {"HSE06": 4.79, "DD-PBE0": 4.8, "r²SCAN": 4.54, "PBEsol": 4.69}, "principal_values_in_HSE06_MHz": [-21.0, -20.0, -6.12], "axis_of_b_in_HSE06": "-0.23 -0.42 0.88"}, {"nucleus": "¹⁷O", "count": 2, "place_Å": "0.66 2.78 -0.55", "from_the_nearest_atom_with_the_most_spin_Å": 2.66, "neighbours": "3 Hf at 2.06 to 2.11 Å", "spin_on_each_atom": {"HSE06": 0.023, "DD-PBE0": 0.024, "r²SCAN": 0.027, "PBEsol": 0.031}, "spin_in_its_sphere_in_HSE06": {"s": 0.001, "p": 0.019}, "isotropic_a_MHz": {"HSE06": -4.28, "DD-PBE0": -4.22, "r²SCAN": -5.07, "PBEsol": -3.92}, "core's_part_of_a_in_HSE06_MHz": 1.56, "axial_b_MHz": {"HSE06": -2.15, "DD-PBE0": -2.19, "r²SCAN": -2.42, "PBEsol": -2.56}, "principal_values_in_HSE06_MHz": [-8.59, -2.15, -2.09], "axis_of_b_in_HSE06": "0.43 0.90 -0.06", "quadrupole_coupling_eQVzz/h_MHz": {"HSE06": -0.9, "DD-PBE0": -0.87, "r²SCAN": -0.73, "PBEsol": -0.66}, "η_in_HSE06": 0.57}, {"nucleus": "¹⁷O", "count": 1, "place_Å": "-2.63 -0.29 0.20", "from_the_nearest_atom_with_the_most_spin_Å": 2.84, "neighbours": "4 Hf at 2.15 to 2.25 Å", "spin_on_each_atom": {"HSE06": 0.023, "DD-PBE0": 0.023, "r²SCAN": 0.025, "PBEsol": 0.028}, "spin_in_its_sphere_in_HSE06": {"s": 0.001, "p": 0.015}, "isotropic_a_MHz": {"HSE06": -2.2, "DD-PBE0": -2.18, "r²SCAN": -3.02, "PBEsol": -2.0}, "core's_part_of_a_in_HSE06_MHz": 1.24, "axial_b_MHz": {"HSE06": -1.77, "DD-PBE0": -1.78, "r²SCAN": -1.92, "PBEsol": -1.89}, "principal_values_in_HSE06_MHz": [-5.74, -0.54, -0.32], "axis_of_b_in_HSE06": "0.75 -0.28 0.59", "quadrupole_coupling_eQVzz/h_MHz": {"HSE06": -0.73, "DD-PBE0": -0.72, "r²SCAN": -0.72, "PBEsol": -0.68}, "η_in_HSE06": 0.94}, {"nucleus": "¹⁷O", "count": 1, "place_Å": "-2.07 -0.34 -2.43", "from_the_nearest_atom_with_the_most_spin_Å": 2.85, "neighbours": "4 Hf at 2.12 to 2.33 Å", "spin_on_each_atom": {"HSE06": 0.016, "DD-PBE0": 0.017, "r²SCAN": 0.017, "PBEsol": 0.02}, "spin_in_its_sphere_in_HSE06": {"p": 0.009}, "isotropic_a_MHz": {"HSE06": -1.82, "DD-PBE0": -1.8, "r²SCAN": -2.38, "PBEsol": -1.57}, "core's_part_of_a_in_HSE06_MHz": 0.77, "axial_b_MHz": {"HSE06": -1.14, "DD-PBE0": -1.15, "r²SCAN": -1.22, "PBEsol": -1.24}, "principal_values_in_HSE06_MHz": [-4.09, -0.85, -0.52], "axis_of_b_in_HSE06": "0.68 0.51 0.53", "quadrupole_coupling_eQVzz/h_MHz": {"HSE06": -0.43, "DD-PBE0": -0.45, "r²SCAN": -0.55, "PBEsol": -0.46}, "η_in_HSE06": 0.35}], "zero_field_splitting": {"about": "It's for H = D(Sz² − S(S+1)/3) + E(Sx² − Sy²), and has only the electrons' magnetic dipole interaction, in one spin-polarised determinant. That leaves out spin–orbit coupling, which matters beside heavier atoms, or where two spins share one atom or a diatomic. It isn't corrected for spin contamination, which can change it by tens of per cent. A D or an E under about 150 MHz can be wholly the supercell's, and where E is near D/3, D's sign means little. Unless symmetry makes it zero, a small E beside a large D is rough, and is given only as a bound. It missed its check against 8 measured centres in diamond, SiC and h-BN: HSE06's median error in D's size was 42%, with 6 too large, and PBEsol's was 23%.", "D_MHz": {"HSE06": 18472, "DD-PBE0": 18225, "r²SCAN": 18485, "PBEsol": 15100}, "size_of_E_MHz": {"HSE06": "under 220", "DD-PBE0": "under 220", "r²SCAN": "under 220", "PBEsol": "under 200"}, "axis_in_HSE06": "-0.14 -0.29 0.95"}, "agreement_between_methods": {"about": "Each is against HSE06. The overlap is 1 − Σ|s − s′|/Σ(|s| + |s′|) over all atoms, and is 1 where their spins are the same. The counts and the mean are over the shells above that have a principal value of 5 MHz or more in HSE06, and the mean is of the changes' sizes, in the principal value whose axis lies nearest to that of HSE06's largest. DD-PBE0 has nearly HSE06's share of exact exchange in this host, so their agreement is little test.", "DD-PBE0": {"overlap_of_the_atoms'_spins": 1.0, "shells_with_the_same_sign_of_a": "7 of 7", "same_strongest_shell": true, "mean_change_in_the_largest_principal_value_percent": 2}, "r²SCAN": {"overlap_of_the_atoms'_spins": 0.98, "shells_with_the_same_sign_of_a": "7 of 7", "same_strongest_shell": false, "mean_change_in_the_largest_principal_value_percent": 15}, "PBEsol": {"overlap_of_the_atoms'_spins": 0.94, "shells_with_the_same_sign_of_a": "7 of 7", "same_strongest_shell": true, "mean_change_in_the_largest_principal_value_percent": 14}}, "host_crystal": {"space_group": "P2_1/c", "primitive_cell_Å": ["5.1136 0.0000 -0.0068", "0.0000 5.1816 0.0000", "-0.8647 0.0000 5.2237"], "supercell_matrix": [[-1, 2, -1], [1, 2, 1], [2, -1, -1]], "nearest_image_Å": 12.4}, "run_times": ["a rough start in PBEsol or PBEsol+U, an HSE06 relaxation, and the couplings in HSE06 and then in the three other methods, in VASP (144 atoms): 8,623 s on 16 vCPUs (AMD EPYC).", "a rough start in PBEsol or PBEsol+U and an HSE06 relaxation of the other state, in VASP (144 atoms): 4,007 s on 16 vCPUs (AMD EPYC)."]}